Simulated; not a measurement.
{"formula": "La6RuGa2", "space_group": "P-62m", "property": "optical response and colour of a metal", "method": {"name": "r²SCAN", "program": "dft", "known_error": "In our tests on 21 metals, its reflectance near 633 nm missed the measured one by 4 percentage points in the median, but by 19 to 28 in copper, TiN and AuAl₂, and in an earlier test by 38 in VN."}, "notes": ["The spectrum is that of independent particles, without local fields or spin–orbit coupling. The free electrons' damping isn't calculated, but taken as 0.1 eV. The transitions between bands are smeared by 0.1 eV, and their lifetimes, which would smooth peaks and dips, are left out.", "A reflectance is a flat surface's at normal incidence, and the colour is that of its mirror reflection in daylight. They and ε are means over polarisations. The film is free-standing and has that mean ε, and the sunlight is AM1.5G. The sphere is far smaller than the wavelength, and a value for a range is a mean over photon energy. The dip is the lowest clear local minimum from 390 to 750 nm, and its place is only rough.", "r²SCAN misplaces the f levels of La, so the transitions from or to them are unreliable.", "The lowest plasmon is taken as the first energy at which ε₁ rises through zero with an ε₂ under 2, or under 5 if that zero is sharp. The strongest peak of energy loss can lie far higher. Over 8 eV ε₁ often grazes zero, so the plasmon can be many eV wide, and another zero could have counted. Its energy hasn't been tested against measurement."], "structure": {"cell": {"a": 8.139, "c": 4.568}, "sites": [["La", "3f", 0.4154, 0, 0], ["La", "3g", 0.76, 0, 0.5], ["Ru", "1a", 0, 0, 0], ["Ga", "2d", "1/3", "2/3", 0.5]], "relaxed_in": "r²SCAN", "starting_structure": "a calculated one from the Alexandria database"}, "values": {"unscreened_plasma_energy_of_free_electrons_eV": 2.31, "polarisation_of_plasmon_and_onset": "none, as they are those of the mean ε", "lowest_plasmon_eV": 11.66, "interband_onset_eV": null, "reflectance_percent": {"450 nm": 62, "550 nm": 60, "633 nm": 57, "650 nm": 56}, "permittivity_at_633_nm": {"ε1": 0.17, "ε2": 24}, "dip_in_reflectance": {"wavelength_nm": 650, "reflectance_percent": 56}, "interband_ε2": {"0.5 eV": 73, "0.75 eV": 61, "1 eV": 45, "1.25 eV": 35, "1.5 eV": 28, "2 eV": 25, "3 eV": 13, "5 eV": 5.5}, "colour_CIELAB": {"L*": 81, "a*": 0, "b*": -2, "C*": 2}, "sunlight_absorbed_by_an_opaque_piece_percent": 38, "daylight_through_a_10_nm_film_percent": 18, "width_of_hyperbolic_range_eV": 0.0, "absorption_of_a_small_sphere_in_water_um2_per_um3": {"400 to 700 nm": 14, "700 to 1350 nm": 4.6}, "mean_interband_ε2_from_800_to_2500_nm": 47}, "ground_state": {"method": "r²SCAN", "program": "dft", "energy_above_hull_meV_per_atom": 37, "magnetic_order": "none"}, "notes_on_the_results": {"notes": ["The free electrons' plasma energy is 2.31 eV (2.3 across c and 2.4 along c). The mean ε₁ first rises through zero at 0.22 eV, but with an ε₂ of 166 that is too damped to count as a plasmon. The lowest zero that is sharp, or has little loss, is the plasmon at 11.66 eV.", "The mean ε₂ of the transitions between bands is already over 1 at 0.3 eV, the lowest energy that is looked at, so no onset is given. A clear window, in which it stays under 1 just above the plasmon, is looked for only where the plasmon lies under 5 eV.", "At 633 nm, by axis, ε is 0.32 + 26i across c and −0.14 + 20i along c. Depending on the polarisation, it reflects 58% across c and 54% along c, a contrast of 4 points.", "The absorption of a small sphere of it in water has no strong, clear peak between 0.5 and 5 eV, but rises to 98 μm² per μm³ by 5 eV. The sphere's plasmon needs ε₁ near −3.5 and a small ε₂.", "From 0.80 eV to 0.98 eV, ε₁ is negative for one polarisation and positive for another, and that is the widest of several such stretches. But to count as hyperbolic it has to be larger in size than ε₂ in both, and no such range is 0.05 eV wide. Within that stretch it comes nearest at 0.82 eV, where ε is 3.1 + 56i across c and −4.2 + 65i along c."]}, "run_times": {"this_property": ["r²SCAN single point with independent-particle optics (9 atoms, 270 k-points, 204 bands, k·p interpolation between the k-points): 2.3 min on 4 vCPUs (AMD EPYC)."]}}